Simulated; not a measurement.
{"formula": "CuAuZn3", "space_group": "P2_1/m", "property": "relaxed structure and formation energy", "method": {"name": "r²SCAN", "program": "dft", "known_error": "On alloys and other crystals with few anions or none in our tests, it missed measured formation enthalpies by 0.05 eV per atom and volumes by 1.5% on average. Its competing phases and elements may have used any of our builds. Put on one zero, their energies agreed within 0.13 meV per atom in nine of ten, but about one magnetic run in fifty ended in another state."}, "notes": ["A learned potential took the relaxation's first steps, and DFT finished it. No distortion of lower symmetry was looked for, except any that an order of spins or orbitals brings, so the crystal may be unstable against one.", "The values with spin–orbit coupling rest on a further run, with no atom moved. All the others leave it out.", "The hull is built from a list of measured and predicted phases of these elements, in the same method. Most of those were relaxed by a learned potential and then loosely by DFT, which in a few left the potential's cell as it was.", "In our tests the cohesive energies of 22 transition metals missed by 0.4 eV per atom on average, and a compound carries its elements' errors in proportion.", "The states at the Fermi level are averaged over about 0.1 eV.", "A label such as Zn1 counts that element's sites, in the structure's order.", "The formation energy is relative to fcc Cu, fcc Au and hcp Zn.", "Our list of phases has no other structure of this formula, so none was compared."], "values": {"formation_energy_eV_per_atom": -0.11, "energy_above_hull_meV_per_atom": 58, "cohesive_energy_eV_per_atom": 2.46, "band_gap_eV": 0.0, "states_at_fermi_level_per_eV_per_atom": 0.23, "unenhanced_sommerfeld_coefficient_mJ_per_K2_per_mol_of_atoms": 0.55, "density_g_per_cm3": 10.47, "volume_Å3_per_atom": 14.48, "magnetic_order": "none", "formation_energy_with_spin_orbit_eV_per_atom": -0.115, "band_gap_with_spin_orbit_eV": 0.0, "states_at_fermi_level_with_spin_orbit_per_eV_per_atom": 0.23, "dimensions_of_bonding": 3, "is_polar": false, "nearest_neighbours_Å": {"Cu–Zn": 2.48, "Cu–Au": 2.6, "Zn–Zn": 2.61}, "neighbours": {"Cu": "10 Zn at 2.48 to 2.68 Å and 1 Au at 2.60 Å", "Au": "1 Cu at 2.60 Å, 7 Zn (1 at 2.64, 4 at 2.65 and 2 at 3.19 Å) and 2 Au at 2.83 Å", "Zn1": "4 Cu (1 at 2.48, 1 at 2.50 and 2 at 2.67 Å), 1 Au at 2.64 Å and 6 Zn (4 at 2.65 and 2 at 2.71 Å)", "Zn2": "6 Zn (5 at 2.61 to 2.73 and 1 at 3.24 Å), 3 Cu (1 at 2.63, 1 at 2.64 and 1 at 2.68 Å) and 3 Au (2 at 2.65 and 1 at 3.19 Å)"}, "shortest_distances_of_other_pairs_Å": {"Cu–Cu": 3.6}, "lowest_mixture_of_other_formulas": [{"formula": "Cu5Zn8", "space_group": "I-43m", "share_of_atoms": 0.473, "formation_energy_eV_per_atom": -0.126, "structure_is_from": "the Materials Project"}, {"formula": "Au2Zn3", "space_group": "Cmcm", "share_of_atoms": 0.455, "formation_energy_eV_per_atom": -0.211, "structure_is_from": "Alexandria"}, {"formula": "CuAuZn2", "space_group": "I-4m2", "share_of_atoms": 0.073, "formation_energy_eV_per_atom": -0.172, "structure_is_from": "Alexandria"}], "energy_above_that_mixture_meV_per_atom": 58}, "structure": {"cell": {"a": 4.172, "b": 5.337, "c": 6.789, "beta": 106.65}, "sites": [["Cu", "2e", 0.2042, 0.25, 0.4052], ["Au", "2e", 0.1161, 0.25, 0.0101], ["Zn", "2e", 0.798, 0.25, 0.6135], ["Zn", "4f", 0.3622, 0.5054, 0.7513]], "relaxed_in": "r²SCAN", "before_relaxation": {"source": "a calculated one from the Alexandria database", "space_group": "P2_1/m", "cell": {"a": 4.23, "b": 5.399, "c": 6.905, "beta": 106.95}, "sites": [["Cu", "2e", 0.2035, 0.25, 0.4049], ["Au", "2e", 0.0966, 0.25, 0.0086], ["Zn", "2e", 0.7981, 0.25, 0.61], ["Zn", "4f", 0.3691, 0.5044, 0.7594]]}}, "notes_on_the_results": {"notes": ["The CuAuZn₂ in the mixture lies 15 meV per atom below a measured form, which is in space group Fm-3m (COD 1510118).", "No lower state came from starting with parallel spins."]}, "run_times": {"relaxation_and_ground_state": ["The learned potential PET-MAD, first guess at the structure, which DFT may not use (10 atoms): 13 s on 4 vCPUs (AMD EPYC).", "r²SCAN single point, 2 runs (10 atoms): 13 s (216 k-points, light settings) and 17 s (72 k-points, spin-polarised) on 4 vCPUs (Intel Xeon).", "r²SCAN single point, 3 runs (10 atoms): from 5 s to 16 s (both of those: 216 k-points, spin-polarised, light settings) on 16 vCPUs, summing to 28 s.", "r²SCAN relaxation, 2 runs (10 atoms): 17 s (600 k-points, 5 steps) and 20 s (270 k-points, 7 steps) on 16 vCPUs (AMD EPYC).", "r²SCAN single point with band energies (10 atoms, 320 k-points, bands at 434 k-points): 8 s on 16 vCPUs (AMD EPYC).", "r²SCAN single point with density of states (10 atoms, 144 k-points, 1,152-point k-mesh for the density of states): 6 s on 16 vCPUs (AMD EPYC).", "r²SCAN+SOC single point with density of states (10 atoms, 144 k-points, 1,152-point k-mesh for the density of states): 25 s on 16 vCPUs (AMD EPYC).", "Together these used 31 vCPU-minutes."]}}